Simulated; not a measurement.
{"formula": "Cu2Au2Ga", "space_group": "C2/c", "property": "Bader charges", "method": {"name": "r²SCAN, with Bader's analysis of the density", "program": "our DFT code", "known_error": "In our tests on over 100 crystals, our DFT code's and VASP's mean charges of an element differed by 0.01 e in the median, and by about 0.3 e at most, in perchlorates, where our DFT code's match a calculation with all the electrons."}, "notes": ["A Bader charge is not an oxidation state: in a salt it's usually smaller, and in an alloy it also counts how the atoms share the space.", "Our own script averages the atoms' charges, and gives any maximum of the density on a bond between two like atoms of a non-metal or metalloid to those atoms.", "Electrons between the atoms, as in an electride, count as an atom's unless the density has a maximum there.", "The values leave out spin–orbit coupling."], "values": {"mean_charges_e": {"Cu": 0.22, "Au": -0.51, "Ga": 0.59}, "mean_basin_volumes_Å3": {"Cu": 11.6, "Au": 18.9, "Ga": 12.2}}, "structure": {"cell": {"a": 9.319, "b": 4.921, "c": 6.9, "beta": 112.37}, "sites": [["Cu", "8f", 0.1024, 0.1426, 0.4538], ["Au", "8f", 0.1808, 0.3657, 0.1496], ["Ga", "4e", 0, 0.7065, 0.25]], "relaxed_in": "r²SCAN", "starting_structure": "a calculated one from the Alexandria database"}, "ground_state": {"method": "r²SCAN", "program": "our DFT code", "energy_above_hull_meV_per_atom": 21, "magnetic_order": "none"}, "run_times": {"this_property": ["Our DFT code, r²SCAN single point with Bader charges (10 atoms, 600 k-points): 19 s on 16 vCPUs (AMD EPYC)."]}}